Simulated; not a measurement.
{"formula": "Ba3Fe3TaSi2O14", "space_group": "P321", "property": "shifts of the vibrations at Γ with pressure", "method": {"name": "harmonic modes at Γ, from force constants by displacements in r²SCAN+U, in cells with 2% less and more volume, with the shape and atoms relaxed, in the same magnetic order", "program": "The DFT code, with our own scripts for the modes and their slopes", "known_error": "We haven't tested a magnet's slopes against measurement, but in 14 insulators without moments, half of 62 measured slopes, all under 10 cm⁻¹ per GPa, were met within 0.4."}, "notes": ["A Grüneisen parameter is −d ln ν/d ln V, and a slope is that times the frequency over the bulk modulus, both at zero pressure and 0 K.", "In our tests, two codes' Grüneisen parameters differed by up to 0.15 for lines above 170 cm⁻¹, and mostly by up to 0.4 for those from 90 to 150, and none under 90 was compared. For a line near 90 cm⁻¹ that pressure softens fast, they were −5.9 and −4.4.", "Polar modes are taken at their transverse frequencies.", "The magnetic order lowers the symmetry, and so splits some lines. Their means are given.", "The values leave out spin–orbit coupling.", "The remaining notes are on the crystal's structure and ground state.", "In our tests on oxides, the gap in r²SCAN with a U missed measured ones by 0.5 eV on average, and was about as often too wide as too narrow.", "r²SCAN+U can choose the wrong magnetic order, or give one to a crystal that really has none."], "caution": "The crystal's structure or ground state is in some doubt; see the notes after the results.", "values": {"highest_mode_slope_cm-1_per_GPa": 4.8, "highest_mode_gruneisen_parameter": 0.45, "least_gruneisen_parameter_of_modes_from_50_cm-1": -4.5, "modes": [{"frequency_cm-1": 67, "symmetry": "A2", "allowed_in": "infrared", "gruneisen_parameter": -4.5, "slope_cm-1_per_GPa": -3.3, "kinetic_energy_and_motion": "O 44%, Ta 28%, Ba 25%"}, {"frequency_cm-1": 81, "symmetry": "A2", "allowed_in": "infrared", "gruneisen_parameter": 3.0, "slope_cm-1_per_GPa": 2.6, "kinetic_energy_and_motion": "O 72%"}, {"frequency_cm-1": 81, "symmetry": "E", "allowed_in": "Raman and infrared", "gruneisen_parameter": 0.2, "slope_cm-1_per_GPa": 0.2, "kinetic_energy_and_motion": "Ba 63%, O 16%, Ta 15%"}, {"frequency_cm-1": 91, "symmetry": "E", "allowed_in": "Raman and infrared", "gruneisen_parameter": 2.2, "slope_cm-1_per_GPa": 2.2, "kinetic_energy_and_motion": "Ba 96%"}, {"frequency_cm-1": 96, "symmetry": "A1", "allowed_in": "Raman", "gruneisen_parameter": 1.4, "slope_cm-1_per_GPa": 1.5, "kinetic_energy_and_motion": "Ba 93%"}, {"frequency_cm-1": 98, "symmetry": "E", "allowed_in": "Raman and infrared", "gruneisen_parameter": -1.7, "slope_cm-1_per_GPa": -1.8, "kinetic_energy_and_motion": "O 42%, Fe 32%, Ba 17%"}, {"frequency_cm-1": 121, "symmetry": "A2", "allowed_in": "infrared", "gruneisen_parameter": 1.6, "slope_cm-1_per_GPa": 2.1, "kinetic_energy_and_motion": "Ba 76%"}, {"frequency_cm-1": 125, "symmetry": "E", "allowed_in": "Raman and infrared", "gruneisen_parameter": 1.2, "slope_cm-1_per_GPa": 1.6, "kinetic_energy_and_motion": "Ba 31%, Fe 30%, O 30%"}, {"frequency_cm-1": 128, "symmetry": "E", "allowed_in": "Raman and infrared", "gruneisen_parameter": -0.1, "slope_cm-1_per_GPa": -0.2, "kinetic_energy_and_motion": "Ba 37%, Ta 32%, O 22%"}, {"frequency_cm-1": 138, "symmetry": "A2", "allowed_in": "infrared", "gruneisen_parameter": -0.7, "slope_cm-1_per_GPa": -1.1, "kinetic_energy_and_motion": "O 48%, Ba 27%"}, {"frequency_cm-1": 177, "symmetry": "E", "allowed_in": "Raman and infrared", "gruneisen_parameter": 1.66, "slope_cm-1_per_GPa": 3.2, "kinetic_energy_and_motion": "O 64%, Fe 19%"}, {"frequency_cm-1": 180, "symmetry": "A1", "allowed_in": "Raman", "gruneisen_parameter": 0.68, "slope_cm-1_per_GPa": 1.3, "kinetic_energy_and_motion": "O 52%, Fe 26%, Si 16%"}, {"frequency_cm-1": 185, "symmetry": "E", "allowed_in": "Raman and infrared", "gruneisen_parameter": 1.82, "slope_cm-1_per_GPa": 3.7, "kinetic_energy_and_motion": "O 68%"}, {"frequency_cm-1": 191, "symmetry": "A1", "allowed_in": "Raman", "gruneisen_parameter": 1.46, "slope_cm-1_per_GPa": 3.0, "kinetic_energy_and_motion": "O 76%"}, {"frequency_cm-1": 215, "symmetry": "A2", "allowed_in": "infrared", "gruneisen_parameter": 2.0, "slope_cm-1_per_GPa": 4.7, "kinetic_energy_and_motion": "O 66%"}, {"frequency_cm-1": 218, "symmetry": "A1", "allowed_in": "Raman", "gruneisen_parameter": -0.17, "slope_cm-1_per_GPa": -0.4, "kinetic_energy_and_motion": "O 87%"}, {"frequency_cm-1": 224, "symmetry": "E", "allowed_in": "Raman and infrared", "gruneisen_parameter": 0.66, "slope_cm-1_per_GPa": 1.6, "kinetic_energy_and_motion": "O 60%, Fe 36%"}, {"frequency_cm-1": 242, "symmetry": "A2", "allowed_in": "infrared", "gruneisen_parameter": 0.48, "slope_cm-1_per_GPa": 1.3, "kinetic_energy_and_motion": "Fe 53%, O 30%"}, {"frequency_cm-1": 243, "symmetry": "E", "allowed_in": "Raman and infrared", "gruneisen_parameter": -0.25, "slope_cm-1_per_GPa": -0.7, "kinetic_energy_and_motion": "O 51%, Fe 39%"}, {"frequency_cm-1": 271, "symmetry": "A2", "allowed_in": "infrared", "gruneisen_parameter": 0.51, "slope_cm-1_per_GPa": 1.5, "kinetic_energy_and_motion": "Fe 52%, O 23%"}, {"frequency_cm-1": 282, "symmetry": "E", "allowed_in": "Raman and infrared", "gruneisen_parameter": 0.12, "slope_cm-1_per_GPa": 0.4, "kinetic_energy_and_motion": "O 87%"}, {"frequency_cm-1": 292, "symmetry": "E", "allowed_in": "Raman and infrared", "gruneisen_parameter": 0.37, "slope_cm-1_per_GPa": 1.2, "kinetic_energy_and_motion": "O 75%, Fe 15%"}, {"frequency_cm-1": 316, "symmetry": "E", "allowed_in": "Raman and infrared", "gruneisen_parameter": 0.77, "slope_cm-1_per_GPa": 2.6, "kinetic_energy_and_motion": "O 81%"}, {"frequency_cm-1": 327, "symmetry": "A1", "allowed_in": "Raman", "gruneisen_parameter": -0.06, "slope_cm-1_per_GPa": -0.2, "kinetic_energy_and_motion": "O 55%, Fe 42%"}, {"frequency_cm-1": 407, "symmetry": "E", "allowed_in": "Raman and infrared", "gruneisen_parameter": 0.86, "slope_cm-1_per_GPa": 3.8, "kinetic_energy_and_motion": "O 93%"}, {"frequency_cm-1": 421, "symmetry": "E", "allowed_in": "Raman and infrared", "gruneisen_parameter": 1.0, "slope_cm-1_per_GPa": 4.5, "kinetic_energy_and_motion": "O 92%"}, {"frequency_cm-1": 445, "symmetry": "E", "allowed_in": "Raman and infrared", "gruneisen_parameter": 1.08, "slope_cm-1_per_GPa": 5.2, "kinetic_energy_and_motion": "O 90%"}, {"frequency_cm-1": 478, "symmetry": "A2", "allowed_in": "infrared", "gruneisen_parameter": 1.26, "slope_cm-1_per_GPa": 6.5, "kinetic_energy_and_motion": "O 84%; stretches Ta–O"}, {"frequency_cm-1": 479, "symmetry": "E", "allowed_in": "Raman and infrared", "gruneisen_parameter": 1.19, "slope_cm-1_per_GPa": 6.2, "kinetic_energy_and_motion": "O 78%"}, {"frequency_cm-1": 505, "symmetry": "A1", "allowed_in": "Raman", "gruneisen_parameter": 1.55, "slope_cm-1_per_GPa": 8.5, "kinetic_energy_and_motion": "O 97%"}, {"frequency_cm-1": 521, "symmetry": "E", "allowed_in": "Raman and infrared", "gruneisen_parameter": 0.48, "slope_cm-1_per_GPa": 2.7, "kinetic_energy_and_motion": "O 53%, Si 36%; bends SiO₄ groups"}, {"frequency_cm-1": 543, "symmetry": "A2", "allowed_in": "infrared", "gruneisen_parameter": 1.19, "slope_cm-1_per_GPa": 7.0, "kinetic_energy_and_motion": "O 74%, Fe 26%; stretches Fe–O"}, {"frequency_cm-1": 562, "symmetry": "E", "allowed_in": "Raman and infrared", "gruneisen_parameter": 0.61, "slope_cm-1_per_GPa": 3.8, "kinetic_energy_and_motion": "O 65%, Si 22%; bends SiO₄ groups"}, {"frequency_cm-1": 565, "symmetry": "A2", "allowed_in": "infrared", "gruneisen_parameter": 0.54, "slope_cm-1_per_GPa": 3.3, "kinetic_energy_and_motion": "O 76%, Si 18%; bends SiO₄ groups"}, {"frequency_cm-1": 569, "symmetry": "A1", "allowed_in": "Raman", "gruneisen_parameter": 0.56, "slope_cm-1_per_GPa": 3.5, "kinetic_energy_and_motion": "O 77%, Si 20%; bends SiO₄ groups"}, {"frequency_cm-1": 631, "symmetry": "E", "allowed_in": "Raman and infrared", "gruneisen_parameter": 1.16, "slope_cm-1_per_GPa": 7.9, "kinetic_energy_and_motion": "O 86%; stretches Fe–O"}, {"frequency_cm-1": 638, "symmetry": "E", "allowed_in": "Raman and infrared", "gruneisen_parameter": 0.58, "slope_cm-1_per_GPa": 4.0, "kinetic_energy_and_motion": "O 94%; stretches Fe–O and Ta–O"}, {"frequency_cm-1": 800, "symmetry": "A1", "allowed_in": "Raman", "gruneisen_parameter": 0.37, "slope_cm-1_per_GPa": 3.2, "kinetic_energy_and_motion": "O 98%; stretches Ta–O and Fe–O"}, {"frequency_cm-1": 844, "symmetry": "E", "allowed_in": "Raman and infrared", "gruneisen_parameter": 0.61, "slope_cm-1_per_GPa": 5.6, "kinetic_energy_and_motion": "O 63%, Si 37%; stretches Si–O antisymmetrically"}, {"frequency_cm-1": 876, "symmetry": "A2", "allowed_in": "infrared", "gruneisen_parameter": 0.49, "slope_cm-1_per_GPa": 4.7, "kinetic_energy_and_motion": "O 98%; stretches Si–O symmetrically"}, {"frequency_cm-1": 883, "symmetry": "A1", "allowed_in": "Raman", "gruneisen_parameter": 0.47, "slope_cm-1_per_GPa": 4.5, "kinetic_energy_and_motion": "O 98%; stretches Si–O symmetrically"}, {"frequency_cm-1": 907, "symmetry": "E", "allowed_in": "Raman and infrared", "gruneisen_parameter": 0.47, "slope_cm-1_per_GPa": 4.6, "kinetic_energy_and_motion": "O 67%, Si 33%; stretches Si–O antisymmetrically"}, {"frequency_cm-1": 975, "symmetry": "A2", "allowed_in": "infrared", "gruneisen_parameter": 0.43, "slope_cm-1_per_GPa": 4.5, "kinetic_energy_and_motion": "O 55%, Si 45%; stretches Si–O antisymmetrically"}, {"frequency_cm-1": 988, "symmetry": "A1", "allowed_in": "Raman", "gruneisen_parameter": 0.45, "slope_cm-1_per_GPa": 4.8, "kinetic_energy_and_motion": "O 56%, Si 44%; stretches Si–O antisymmetrically"}], "bulk_modulus_GPa": 92, "percent_change_of_axes_for_1_percent_of_volume": {"a": 0.39, "c": 0.21}}, "structure": {"cell": {"a": 8.58, "c": 5.248}, "sites": [["Ba", "3e", 0.4321, 0, 0], ["Fe", "3f", 0.7477, 0, 0.5], ["Ta", "1a", 0, 0, 0], ["Si", "2d", "1/3", "2/3", 0.5231], ["O", "2d", "1/3", "2/3", 0.2187], ["O", "6g", 0.101, 0.2158, 0.2233], ["O", "6g", 0.177, 0.7017, 0.6473]], "relaxed_in": "r²SCAN+U (U = 2.5 eV on Fe)", "starting_structure": "a calculated one from the Materials Project"}, "ground_state": {"method": "r²SCAN+U", "program": "dft", "energy_above_hull_meV_per_atom": 0, "magnetic_order": "ferrimagnetic", "kind_of_order_is_decided_in_this_method": false}, "notes_on_the_results": {"notes": ["A separate calculation of its harmonic spectrum, by frozen waves, found no imaginary mode at its own wavevectors.", "The remaining notes are on the crystal's structure and ground state.", "The magnetic order is undecided, since most of the net moment is that of Fe spins, alone or in chains or layers, on which the other spins' couplings largely cancel, and no order was obtained that differs only in that these alternate.", "A non-collinear magnetic order, of which none was calculated, is likely to be lower."]}, "run_times": {"this_property": ["r²SCAN+U relaxation in a fixed cell, 7 runs (23 atoms, 144 k-points, spin-polarised): from 69 s (3 steps) to 2.2 min (7 steps) on 16 vCPUs (AMD EPYC), summing to 11 min.", "r²SCAN+U finite-difference Γ-point phonons with their ground state, 3 runs (23 atoms, 32 k-points, spin-polarised): 9.2 to 11 min each on 16 vCPUs (AMD EPYC), summing to 31 min.", "Together these used 11 vCPU-hours."]}}